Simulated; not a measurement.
{"formula": "Cu4AgAl3", "space_group": "Pmma", "property": "Bader charges", "method": {"name": "r²SCAN, with Bader's analysis of the density", "program": "our DFT code", "known_error": "In our tests on over 100 crystals, our DFT code's and VASP's mean charges of an element differed by 0.01 e in the median, and by about 0.3 e at most, in perchlorates, where our DFT code's match a calculation with all the electrons."}, "notes": ["Sites are numbered by element in the order of the structure's list, and are given only where an element's atoms differ by 0.05 e or more.", "A Bader charge is not an oxidation state: in a salt it's usually smaller, and in an alloy it also counts how the atoms share the space.", "Our own script averages the atoms' charges, and gives any maximum of the density on a bond between two like atoms of a non-metal or metalloid to those atoms.", "Electrons between the atoms, as in an electride, count as an atom's unless the density has a maximum there."], "structure": {"cell": {"a": 8.532, "b": 5.547, "c": 4.494}, "sites": [["Cu", "4g", 0, 0.2615, 0], ["Cu", "4k", 0.25, 0.2646, 0.3645], ["Ag", "2c", 0, 0, 0.5], ["Al", "2d", 0, 0.5, 0.5], ["Al", "2e", 0.25, 0, 0.8933], ["Al", "2f", 0.25, 0.5, 0.8789]], "relaxed_in": "r²SCAN", "starting_structure": "a calculated one from the Alexandria database"}, "values": {"mean_charges_e": {"Cu": -0.83, "Ag": -0.55, "Al": 1.28}, "charges_of_unlike_sites_e": {"Al1": 1.42, "Al2": 1.19, "Al3": 1.24}, "mean_basin_volumes_Å3": {"Cu": 15.5, "Ag": 17.4, "Al": 9.0}}, "ground_state": {"method": "r²SCAN", "program": "our DFT code", "energy_above_hull_meV_per_atom": 45, "magnetic_order": "none"}, "run_times": {"this_property": ["Our DFT code, r²SCAN single point with Bader charges (16 atoms, 450 k-points): 24 s on 16 vCPUs (Intel Xeon)."]}}